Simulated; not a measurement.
{"formula": "Bi2SeS2", "space_group": "R-3m", "property": "Seebeck coefficient against doping and temperature", "of": {"carriers": "electrons"}, "method": {"name": "Boltzmann equation at a constant relaxation time, on HSE06's bands with spin–orbit coupling, as our own script fitted them to its levels and r²SCAN's", "program": "The DFT code and BoltzTraP2 26.3.1", "known_error": "In our tests on 16 doped crystals with gaps under 1 eV in r²SCAN, it missed 66 measured coefficients by 20 μV/K in the median, and nine in ten by under 70. Our checks add no k-points between the lines that a note describes, so a value can occasionally be off by several times what they show, above all where many bands cross near an edge, as in a supercell."}, "notes": ["The undoped values hang on the gap, and the coefficient above all on the assumption that electrons and holes have the same relaxation time. At 300 K they hold only for a perfect crystal, since a real one's defects can outnumber so few carriers.", "Each mass is that of one parabolic band with as many electrons and the same conductivity or Seebeck coefficient. Those are of the electrons alone, and count the undoped crystal's own among them.", "While one sign of carrier conducts, the coefficient depends on how the relaxation time changes with energy, and not on its length. The second set of values has scattering in proportion to the density of states, which in doped crystals missed measurements by more, nearly always falling short, and sometimes had the wrong sign.", "The highest power factor is sought among the dopings of 10¹⁷ to 10²¹ per cm³ that give the coefficient the carriers' own sign, and leave the Fermi level within 0.5 eV of the gap.", "Doping only moves the Fermi level in the static crystal's bands, which is crude at 10²¹ per cm³. Phonon drag and polarons are left out, and whether the crystal can be so doped or so heated isn't calculated.", "The remaining notes are on the crystal's structure and ground state.", "The ground state's two gaps alone don't show whether spin–orbit coupling has inverted the bands.", "Without spin–orbit coupling, the gap in r²SCAN+rVV10 of a compound of Pb, Bi or Po can be far wider than the real one, as it is in PbTe and Bi₂Te₃.", "With spin–orbit coupling a gap in r²SCAN+rVV10 is usually too narrow, unless the bands are inverted, so it needn't be nearer the real one than the gap without."], "caution": "Some of these results are doubtful; see the notes after them.", "values": {"net_doping_per_cm3": [1e+18, 1e+19, 1e+20, 1e+21], "seebeck_coefficient_microvolt_per_K": {"300 K": [-321, -147, -49, null], "600 K": [-421, -237, -90, null], "900 K": [-231, -280, -124, null]}, "seebeck_coefficient_with_scattering_by_density_of_states_microvolt_per_K": {"300 K": [-261, -90, -21, null], "600 K": [-352, -165, -42, null], "900 K": [-330, -217, -67, null]}, "seebeck_coefficient_by_axis_microvolt_per_K": {"a": {"300 K": [-322, -148, -50, null], "600 K": [-424, -240, -91, null], "900 K": [-279, -286, -125, null]}, "c": {"300 K": [-303, -123, 27, null], "600 K": [-346, -181, -1, null], "900 K": [341, -135, -62, null]}}, "conductivity_over_relaxation_time_1e18_per_ohm_m_s": {"300 K": [0.14, 1.3, 9.1, null], "600 K": [0.12, 1.1, 8.5, null], "900 K": [0.28, 1.0, 7.8, null]}, "conductivity_over_relaxation_time_by_axis_1e18_per_ohm_m_s": {"a": {"300 K": [0.2, 1.8, 13, null], "600 K": [0.17, 1.6, 13, null], "900 K": [0.38, 1.4, 12, null]}, "c": {"300 K": [0.024, 0.21, 0.53, null], "600 K": [0.016, 0.14, 0.47, null], "900 K": [0.063, 0.1, 0.42, null]}}, "undoped_seebeck_coefficient_microvolt_per_K": {"300 K": -549, "600 K": -251, "900 K": -154}, "undoped_seebeck_coefficient_with_scattering_by_density_of_states_microvolt_per_K": {"300 K": -1010, "600 K": -524, "900 K": -347}, "undoped_seebeck_coefficient_by_axis_microvolt_per_K": {"a": {"300 K": -651, "600 K": -329, "900 K": -220}, "c": {"300 K": 332, "600 K": 426, "900 K": 446}}, "undoped_conductivity_over_relaxation_time_1e18_per_ohm_m_s": {"300 K": 1e-05, "600 K": 0.016, "900 K": 0.23}, "undoped_conductivity_over_relaxation_time_by_axis_1e18_per_ohm_m_s": {"a": {"300 K": 1.3e-05, "600 K": 0.021, "900 K": 0.32}, "c": {"300 K": 3.1e-06, "600 K": 0.0049, "900 K": 0.07}}, "undoped_carriers_of_each_sign_per_cm3": {"300 K": 54000000000000.0, "600 K": 1e+17, "900 K": 1.8e+18}, "fermi_level_above_the_conduction_band_bottom_eV": {"300 K": [-0.03, 0.05, 0.22, null], "600 K": [-0.12, 0.01, 0.2, null], "900 K": [-0.18, -0.06, 0.18, null]}, "conductivity_mass_in_electron_masses": {"300 K": [0.2, 0.22, 0.31, null], "600 K": [0.24, 0.25, 0.33, null], "900 K": [0.29, 0.29, 0.36, null]}, "seebeck_mass_in_electron_masses": {"300 K": [0.26, 0.28, 0.35, null], "600 K": [0.3, 0.31, 0.34, null], "900 K": [0.32, 0.32, 0.34, null]}, "highest_power_factor_over_relaxation_time_1e10_W_per_m_K2_s": {"300 K": 2.9, "600 K": 8.0, "900 K": 13}, "doping_at_that_power_factor_per_cm3": {"300 K": 2e+19, "600 K": 4e+19, "900 K": 6e+19}, "seebeck_coefficient_at_that_power_factor_microvolt_per_K": {"300 K": -116, "600 K": -142, "900 K": -157}, "gap_of_these_bands_eV": 0.62}, "structure": {"cell": {"a": 4.065, "c": 28.455}, "sites": [["Bi", "6c", 0, 0, 0.4027], ["Se", "3a", 0, 0, 0], ["S", "6c", 0, 0, 0.2147]], "relaxed_in": "r²SCAN+rVV10", "starting_structure": "a calculated one from the Alexandria database"}, "ground_state": {"method": "r²SCAN+rVV10", "program": "dft", "energy_above_hull_meV_per_atom": 42, "magnetic_order": "none"}, "notes_on_the_results": {"notes": ["The bands are r²SCAN's, corrected by a fit to HSE06's own levels at 56 k-points. Near the edges the fit misses a point that is left out of it by about 1 meV, on average.", "The bands have a gap of 0.62 eV, against a gap of 0.40 eV in r²SCAN with spin–orbit coupling.", "Within 0.3 eV of their bottom, the conduction bands have minima at Γ (one valley).", "The sums count the calculated bands' states within 1.2 eV of the band edges, with BoltzTraP2's limit on the Fermi function's argument (fd._FD_XMAX) set to 60. For the second set, our script finds the mean squared velocity at each energy in bins of 0.005 meV, on up to eight randomly shifted k-meshes.", "BoltzTraP2 interpolated the bands from 1,529 k-points that symmetry leaves distinct, and misses further points near the edges by about 1 meV. The crystal's lattice planes lie up to 9.5 Å apart, so each k-point near a band edge was put on a line of 16 across the zone, at right angles to those planes. As a check, the sums were repeated with lines of half as many, and with a Fourier series that is smoother from one line to the next, each time with other random shifts. That changes the given tables of Seebeck coefficients and conductivities by 1% or less, with a coefficient's size taken as at least 86 μV/K and at most 500.", "The undoped crystal's own electrons and holes change the coefficient by 10 μV/K or more up to 10¹⁹ per cm³ at 900 K, and the second set's often at heavier doping and lower temperature too. Those values hang on the gap, and on giving electrons and holes the same relaxation time.", "A null Seebeck coefficient at one doping is where the Fermi level would lie over 0.5 eV beyond the gap, which wasn't calculated.", "The values without an axis are for grains of all orientations side by side. It can conduct under 5% as well along c as it does at best, so the coefficient there is of little use, and a few carriers of the other sign can set it."]}, "run_times": {"this_property": ["r²SCAN single point, 2 runs (5 atoms): 5 s (100 k-points) and 5 s (392 k-points) on 4 vCPUs.", "r²SCAN single point with band energies, 2 runs (5 atoms, 100 k-points): 4 s (bands at 15 k-points) and 5 s (bands at 59 k-points) on 4 vCPUs (AMD EPYC).", "r²SCAN+SOC single point with band energies, 3 runs (5 atoms, 100 k-points): from 8 s (bands at 47 k-points) to 15 s (bands at 155 k-points) on 16 vCPUs (AMD EPYC), summing to 32 s.", "r²SCAN+SOC single point with band energies, 3 runs (5 atoms, 100 k-points): from 7 s (bands at 3 k-points) to 11 s (bands at 10 k-points) on 4 vCPUs (AMD EPYC), summing to 27 s.", "Gaussian-process model of a hybrid's correction to the bands, 3 runs: 2 s each on 4 vCPUs (AMD EPYC), summing to 6 s.", "HSE06+SOC single point with band energies, 2 runs (5 atoms, 50 k-points, light settings): 61 s (bands at 26 k-points) and 81 s (bands at 20 k-points) on 16 vCPUs (AMD EPYC).", "r²SCAN+SOC single point with band energies, 6 runs (5 atoms, 100 k-points): from 33 s (bands at 218 k-points) to 45 s (bands at 219 k-points) on 16 vCPUs (Intel Xeon), summing to 4.1 min.", "BoltzTraP2, band interpolation and Boltzmann transport, 3 runs (5 atoms, 5 bands): from 43 s to 82 s (both of those: 1,529 irreducible k-points) on 4 vCPUs (AMD EPYC), summing to 2.9 min.", "BoltzTraP2, band interpolation and search for valleys (5 atoms, 5 bands, 224 irreducible k-points): 14 s on 4 vCPUs (AMD EPYC).", "Together these used 2.1 vCPU-hours."]}}